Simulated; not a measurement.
{"formula": "CdCrPa2O8", "space_group": "I-4", "property": "effective masses", "method": {"name": "r²SCAN without spin–orbit coupling or phonons, as the bare bands' conductivity masses, averaged over each edge's carriers at 300 K", "program": "The DFT code and BoltzTraP2 26.3.1"}, "notes": ["A carrier's mass is the harmonic mean over directions.", "The distance to the next band is the least at one k-point, among the states within 0.1 eV of the edge.", "A density-of-states mass is that of one band with both spins which would hold as many carriers.", "The moments are held in their order, which a real crystal may have lost at 300 K. Another order, even of nearly the same energy, can halve or double a heavy mass.", "In reality an actinide's 5f bands are much changed by spin–orbit coupling and by correlation, which are left out, so the figures for any edge that is made of them are only a rough guide.", "Coordinates of k are in the reciprocal axes of the conventional cell.", "The remaining notes are on the crystal's structure and ground state.", "Few compounds of Pa have been made, so a missing competing phase is likelier than usual.", "r²SCAN can choose the wrong magnetic order, or give one to a crystal that really has none."], "caution": "Some of these results are doubtful; see the notes after them.", "values": {"electron_mass_mₑ": 7.6, "electron_masses_by_direction_mₑ": {"in the ab plane": 6.3, "along c": 13}, "electron_density_of_states_mass_mₑ": 7.7, "effective_density_of_conduction_states_at_300_K_per_cm3": 5.4e+20, "conduction_bottom_at": "zone-boundary point k = (0, 0, 1)", "distance_to_the_next_conduction_band_of_its_spin_eV": 0.0, "distance_to_the_conduction_bottom_of_the_other_spin_eV": 0.41, "hole_mass_mₑ": 5.7, "hole_masses_by_direction_mₑ": {"in the ab plane": 6.6, "along c": 4.5}, "hole_density_of_states_mass_mₑ": 6.9, "effective_density_of_valence_states_at_300_K_per_cm3": 4.5e+20, "valence_top_at": "near k = (0.46, 0.34, 0)", "distance_to_the_next_valence_band_of_its_spin_eV": 0.17, "distance_to_the_valence_top_of_the_other_spin_eV": 1.31}, "structure": {"cell": {"a": 5.26, "c": 10.932}, "sites": [["Cd", "2a", 0, 0, 0], ["Cr", "2c", 0, 0.5, 0.25], ["Pa", "2b", 0, 0, 0.5], ["Pa", "2d", 0, 0.5, 0.75], ["O", "8g", 0.1818, 0.2735, 0.337], ["O", "8g", 0.1896, 0.304, 0.5965]], "relaxed_in": "r²SCAN", "starting_structure": "a calculated one from the Alexandria database"}, "ground_state": {"method": "r²SCAN", "program": "dft", "energy_above_hull_meV_per_atom": 75, "magnetic_order": "ferromagnetic", "kind_of_order_is_decided_in_this_method": false}, "notes_on_the_results": {"notes": ["Two bands of one spin meet at the conduction bottom, to within 5 meV.", "HSE06 puts the valence top at Γ, so the holes' masses may differ from these.", "The gap of these bands, 1.63 eV, is well under HSE06's, 3.39, but HSE06 can overstate the gaps of such compounds, so either may be the nearer.", "The remaining notes are on the crystal's structure and ground state.", "The magnetic order is undecided, since the lowest states are too close to rank with confidence.", "The gap depends on the order: in r²SCAN and on the same k-points, another state, with opposed spins and no net moment, has a gap that is 0.08 eV wider.", "Without a U, the gap in r²SCAN of a compound with moments on an open d shell can be several times too narrow."], "on_the_method": {"known_error": "We have no test on magnets or on bands as narrow as its electrons' and holes', whose masses depend strongly on the functional, and whose real carriers often hop as small polarons."}}, "run_times": {"this_property": ["r²SCAN single point with band energies, 4 runs (12 atoms, 256 k-points, spin-polarised): from 10 s (bands at 67 k-points) to 59 s (bands at 320 k-points) on 16 vCPUs, summing to 2.4 min.", "BoltzTraP2, band interpolation and Boltzmann transport (12 atoms, 7 bands, 323 irreducible k-points): 6 s on 4 vCPUs (Intel Xeon).", "Together these used 38 vCPU-minutes."]}}